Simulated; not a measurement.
{"formula": "Ho2SiO5", "space_group": "P2_1/c", "property": "orbital make-up of the electronic states", "method": {"name": "r²SCAN, with Löwdin's projections of the states", "program": "our DFT code", "known_error": "In our tests on 61 crystals, our DFT code and VASP agreed within 0.05 eV on a centre and 1 point on a share nine times in ten, but another choice of orbitals often changes a share by 10 to 60% of itself, and typically moves a centre by 0.1 eV, or by 0.3 for an early metal's d and 0.7 for a metal's p."}, "notes": ["Our DFT code projects the states on free atoms' orbitals, made orthogonal by Löwdin's method, and our own script averages over energy, so counts and shares are approximate.", "A shell's centre is the mean energy of the middle 80% of its filled states, over all its element's atoms, and its marks are the means around their 10% and 90% points. Its count includes its share of the bonds, so a formally empty shell has one too.", "What a shell has below the lowest energy that is counted, as in the 2s bands of N, O and F, is left out, so its count can be short.", "Energies are from the valence-band top, and states are counted down to −12 eV. A shell may have gaps between its marks, so its centre is a mean and needn't be a level. Weight in a distant band can pull a mark far out, and the centre too.", "The shares of the highest filled and the lowest empty state are means over any states that are degenerate with them. Those within 0.3 eV can differ, since a flatter band nearby can outweigh that state.", "The rest of the states lies in shells that aren't named, such as most elements' outer s, or in no orbital, as between the atoms. At the lowest empty state it is so large that the named shells are a poor description. Most metals' empty p shells aren't projected on, so their neighbours' counts and shares take in part of that weight.", "The d shell of Ho is wide enough to take in part of the neighbours' states, so its weight in the filled states can be too high.", "The remaining notes are on the crystal's structure and ground state.", "A real form can lie above another if it is made at high pressure or temperature. DFT can also misrank two forms, as r²SCAN puts rutile above anatase, and hcp Co above bcc.", "Ho is calculated as trivalent, with its 4f electrons held in the core, so their moment and levels are left out. Its PAW file is pslibrary's, regenerated with an added f projector that was set by agreement with VASP.", "The gap in r²SCAN is usually too narrow, but the 4f levels that are left out, above all Pr's and Tb's, can really lie inside a wide gap, and make the real one narrower still."], "caution": "The crystal's structure or ground state is in some doubt; see the notes after the results.", "values": {"filled_shells": {"Ho 5d": {"electrons_per_atom": 1.2, "centre_eV": -2.67, "lower_mark_eV": -4.8, "upper_mark_eV": -1.0}, "Si 3p": {"electrons_per_atom": 0.9, "centre_eV": -3.93, "lower_mark_eV": -4.7, "upper_mark_eV": -1.9}, "O 2p": {"electrons_per_atom": 5.0, "centre_eV": -2.19, "lower_mark_eV": -4.7, "upper_mark_eV": -0.5}}, "shares_within_0.3_eV_of_the_valence_band_top_percent": {"O 2p": 95, "Ho 5d": 2, "Si 3p": 1, "the rest": 2}, "shares_within_0.3_eV_of_the_conduction_band_bottom_percent": {"Ho 5d": 64, "O 2p": 9, "Si 3p": 1, "the rest": 27}, "shares_of_the_highest_filled_state_percent": {"O 2p": 96, "Ho 5d": 1, "the rest": 2}, "shares_of_the_lowest_empty_state_percent": {"Ho 5d": 36, "O 2p": 5, "Si 3p": 1, "the rest": 58}}, "structure": {"cell": {"a": 9.008, "b": 6.806, "c": 6.653, "beta": 105.77}, "sites": [["Ho", "4e", 0.0286, 0.125, 0.232], ["Ho", "4e", 0.3745, 0.139, 0.0573], ["Si", "4e", 0.2993, 0.5893, 0.0259], ["O", "4e", 0.1141, 0.1184, 0.9391], ["O", "4e", 0.1142, 0.6357, 0.9908], ["O", "4e", 0.2916, 0.0716, 0.3372], ["O", "4e", 0.3749, 0.0508, 0.7248], ["O", "4e", 0.3953, 0.7153, 0.5187]], "relaxed_in": "r²SCAN", "starting_structure": "a measured one from the Crystallography Open Database"}, "ground_state": {"method": "r²SCAN", "program": "our DFT code", "energy_above_hull_meV_per_atom": 11, "magnetic_order_without_4f_moments": "none"}, "notes_on_the_results": {"notes": ["The remaining notes are on the crystal's structure and ground state.", "The crystal lies 11 meV per atom above another structure of this formula, one built by analogy with a form of Dy₂SiO₅, in space group C2/c."]}, "run_times": {"this_property": ["Our DFT code, r²SCAN single point with density of states (32 atoms, 48 k-points, 504-point k-mesh for the density of states): 74 s on 16 vCPUs (AMD EPYC)."]}}